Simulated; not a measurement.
{"formula": "Ba2AuS", "space_group": "Pmmn", "property": "Bader charges", "method": {"name": "r²SCAN+rVV10, with Bader's analysis of the density", "program": "our DFT code", "known_error": "In our tests on over 100 crystals, our DFT code's and VASP's mean charges of an element differed by 0.01 e in the median, and by about 0.3 e at most, in perchlorates, where our DFT code's match a calculation with all the electrons."}, "notes": ["Sites are numbered by element in the order of the structure's list, and are given only where an element's atoms differ by 0.05 e or more.", "A Bader charge is not an oxidation state: in a salt it's usually smaller, and in an alloy it also counts how the atoms share the space.", "Our own script averages the atoms' charges, and gives any maximum of the density on a bond between two like atoms of a non-metal or metalloid to those atoms.", "Electrons between the atoms, as in an electride, count as an atom's unless the density has a maximum there.", "The values leave out spin–orbit coupling."], "structure": {"origin_choice": 2, "cell": {"a": 4.505, "b": 6.496, "c": 9.368}, "sites": [["Ba", "2a", 0.25, 0.25, 0.1217], ["Ba", "2a", 0.25, 0.25, 0.6448], ["Au", "2b", 0.25, 0.75, 0.6168], ["S", "2b", 0.25, 0.75, 0.1126]], "relaxed_in": "r²SCAN+rVV10", "starting_structure": "a calculated one from the Open Quantum Materials Database"}, "values": {"mean_charges_e": {"Ba": 1.36, "Au": -1.24, "S": -1.47}, "charges_of_unlike_sites_e": {"Ba1": 1.4, "Ba2": 1.31}, "mean_basin_volumes_Å3": {"Ba": 28.5, "Au": 42.8, "S": 37.2}}, "ground_state": {"method": "r²SCAN+rVV10", "program": "our DFT code", "energy_above_hull_meV_per_atom": 101, "magnetic_order": "none"}, "run_times": {"this_property": ["Our DFT code, r²SCAN+rVV10 single point with Bader charges (8 atoms, 320 k-points): 11 s on 16 vCPUs (AMD EPYC)."]}}